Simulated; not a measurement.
{"guest": "Ga", "face": "CoSi(100)", "about": "Ga in place of Co, from the face inwards. That bears on whether it gathers at the face of a growing film of CoSi, or is buried in it. The face was cut from the crystal with a = 4.42 Å, with Co and Si outermost. In r²SCAN+rVV10 a thinner clean slab has a lower magnetic state, which isn't used.", "method": "Plane-wave PAW DFT in VASP 6.6.1, with its usual datasets at 450 eV. rev-vdW-DF2 made the structures, from the proposals of the learned potential PET-MAD. RPBE, BEEF-vdW and r²SCAN+rVV10 are single points on those, with all lengths scaled to each one's own lattice. The face is an ideal one, in a small cell with no other defect, and energies are electronic unless they say otherwise. The slab is Co40Si40, 9.7 Å thick with its lowest 24 atoms held, in a cell of 0.78 nm² by 23.3 Å. Its k-mesh is 3×3 for structures and 4×4 shifted for energies, which are extrapolated from a Gaussian smearing of 0.2 eV, and have a dipole correction. The slab's runs have no spin, and each state was tested for a magnet from one start in rev-vdW-DF2. Against rev-vdW-DF2's, lengths are +0.9% in RPBE, +0.3% in BEEF-vdW, -0.9% in r²SCAN+rVV10. The guest is counted from GaH3 less 3/2 H2, in the gas, and the atom that it replaces from ferromagnetic solid Co, which needn't be in equilibrium with this compound.", "search": "One Co atom was replaced in each of 4 of its planes. At each site, PET-MAD relaxed 32 starts up to 1.5 Å off the site, and DFT the lowest one or two that stayed within 2.4 Å of it and left the other atoms on theirs. Any structure in which whole planes of the film had slid was set aside, even if lower, since these values are for the unfaulted film. The guest may be lower between the atoms, on top of the face, or where a neighbour has filled the site, none of which is sought here, and nor is any barrier.", "known_errors": ["Our check against measurements, mostly quoted ones, had only lone atoms in pure metals, with no halogen and only two on a lattice site. It added the interstitials' zero-point energies. For the deepest H's energy against the enthalpy of solution in the bulk, in 14 cases (H), rev-vdW-DF2 was off by a mean 0.11 eV (24% of their mean size), and by 21% in the changes between them, which met our mark. The first figure is 42% in RPBE, 52% in BEEF-vdW and 23% in r²SCAN+rVV10. For the face's state against the deepest, beside the enthalpy of segregation, in 15 cases (C, S, Si and H), rev-vdW-DF2 was off by a mean 0.29 eV (23% of their mean size), and by 56% in the changes between them, which missed our mark. The first figure is 25% in RPBE, 25% in BEEF-vdW and 30% in r²SCAN+rVV10. Those on a lattice site were off by 0.70 eV (50%) and 0.75 eV (79%), against measurements that we had marked beforehand as weak.", "In random samples, the differences between a case's states and tops moved by a mean 0.01 eV (1% of their mean size) and at most 0.10 eV, in 174 cases, with two more k-points each way in rev-vdW-DF2. Lone atoms' formation energies then moved by a mean 0.01 eV (1% of their mean size) and at most 0.14 eV, in 171 cases. The Bader charges' grid wasn't tested.", "Our DFT code, a second code with its own datasets, differed on the energies between states and tops by a mean 0.02 eV (1% of their mean size) and at most 0.14 eV, in 122 cases, and in r²SCAN+rVV10 by a mean 0.02 eV (1% of their mean size) and at most 0.15 eV, in 122 cases. It didn't repeat the formation energies.", "On lattice sites, a larger slab moved those differences in rev-vdW-DF2 by a mean 0.11 eV (13% of their mean size) and at most 0.53 eV, in 18 cases, and the formation energies by a mean 0.09 eV (5% of their mean size) and at most 0.59 eV, in 20 cases.", "Between the atoms, a larger slab moved those differences in rev-vdW-DF2 by a mean 0.08 eV (4% of their mean size) and at most 0.37 eV, in 9 cases, and the formation energies by a mean 0.05 eV (4% of their mean size) and at most 0.20 eV, in 9 cases.", "With three times the starts, on the same potential, 1 of 119 states and 1 of 15 tops were new or over 0.05 eV lower."], "sites": [{"site_under_the_outermost_atoms_Å": 0.1, "the_guest_lies": "in the site", "formation_energy_eV": {"rev-vdW-DF2": -1.16, "RPBE": -0.76, "BEEF-vdW": -1.0, "r²SCAN+rVV10": -1.29, "range": "0.53 eV, 50% of their mean size", "signs": "agree"}, "energy_over_that_at_4.3_Å_eV": {"rev-vdW-DF2": -2.2, "RPBE": -2.08, "BEEF-vdW": -2.19, "r²SCAN+rVV10": -2.22, "range": "0.14 eV, 6% of their mean size", "signs": "agree"}, "in_rev-vdW-DF2": {"move_off_the_site_Å": 0.69, "height_over_the_clean_face's_outermost_atoms_Å": 0.61, "nearest_neighbours_Å": {"Si": [2.51, 2.54, 2.71, 2.72, 3.0], "Co": [2.77, 2.96]}, "bader_charge_e": 0.17, "largest_move_of_a_film_atom_Å": 0.17, "it_and_its_neighbours_Å": "Ga 0.00 0.00 0.61; Si -2.12 -0.19 -0.72; Si 1.04 2.24 0.03; Si 1.00 -2.45 0.02; Si 2.39 -0.15 -0.69; Co -1.19 2.05 -0.82; Co -1.15 -2.30 -0.86; Si 0.17 -1.02 -2.20"}}, {"site_under_the_outermost_atoms_Å": 0.9, "the_guest_lies": "beside or over the vacancy, rather than in it", "formation_energy_eV": {"rev-vdW-DF2": -0.81, "RPBE": -0.44, "BEEF-vdW": -0.59, "r²SCAN+rVV10": -0.95, "range": "0.51 eV, 73% of their mean size", "signs": "agree"}, "energy_over_that_at_4.3_Å_eV": {"rev-vdW-DF2": -1.85, "RPBE": -1.76, "BEEF-vdW": -1.78, "r²SCAN+rVV10": -1.88, "range": "0.12 eV, 7% of their mean size", "signs": "agree"}, "in_rev-vdW-DF2": {"move_off_the_site_Å": 1.73, "height_over_the_clean_face's_outermost_atoms_Å": 0.85, "nearest_neighbours_Å": {"Si": [2.48, 2.51, 2.76, 2.94], "Co": [2.54, 2.8]}, "bader_charge_e": 0.24, "largest_move_of_a_film_atom_Å": 0.21, "it_and_its_neighbours_Å": "Ga 0.00 0.00 0.85; Si 2.29 0.19 -0.07; Si -2.41 0.15 0.15; Co 1.31 -1.98 -0.05; Si -0.88 -2.16 -0.62; Co 1.31 2.29 -0.06; Si -0.83 2.34 -0.72"}}, {"site_under_the_outermost_atoms_Å": 3.0, "the_guest_lies": "in the site", "formation_energy_eV": {"rev-vdW-DF2": 0.56, "RPBE": 0.89, "BEEF-vdW": 0.77, "r²SCAN+rVV10": 0.42, "range": "0.47 eV, 71% of their mean size", "signs": "agree"}, "energy_over_that_at_4.3_Å_eV": {"rev-vdW-DF2": -0.48, "RPBE": -0.44, "BEEF-vdW": -0.42, "r²SCAN+rVV10": -0.51, "range": "0.09 eV, 19% of their mean size", "signs": "agree"}, "in_rev-vdW-DF2": {"move_off_the_site_Å": 0.23, "height_over_the_clean_face's_outermost_atoms_Å": -2.84, "nearest_neighbours_Å": {"Co": [2.48, 2.51, 2.63, 2.64, 2.76, 2.86], "Si": [2.49, 2.52, 2.55, 2.56, 2.56, 2.58, 2.75]}, "bader_charge_e": 0.33, "largest_move_of_a_film_atom_Å": 0.41, "it_and_its_neighbours_Å": "Ga 0.00 0.00 -2.84; Co 0.87 -1.28 -0.91; Si -2.37 0.00 -2.09; Co -1.24 2.07 -2.14; Si 0.94 2.33 -2.94; Si 0.88 -2.39 -2.95; Si -1.40 -1.45 -4.42; Si 2.43 -0.02 -2.03; Si 0.01 0.78 -5.30; Co -1.29 -2.19 -2.18; Co 2.08 0.82 -4.24; Si 0.00 0.91 -0.25; Co -2.19 0.79 -4.32; Co 0.86 -1.37 -5.19"}}, {"site_under_the_outermost_atoms_Å": 4.3, "the_guest_lies": "in the site", "formation_energy_eV": {"rev-vdW-DF2": 1.03, "RPBE": 1.32, "BEEF-vdW": 1.19, "r²SCAN+rVV10": 0.93, "range": "0.39 eV, 35% of their mean size", "signs": "agree"}, "in_rev-vdW-DF2": {"move_off_the_site_Å": 0.04, "height_over_the_clean_face's_outermost_atoms_Å": -4.32, "nearest_neighbours_Å": {"Si": [2.49, 2.49, 2.5, 2.52, 2.57, 2.57, 2.58], "Co": [2.56, 2.58, 2.62, 2.66, 2.68, 2.68]}, "bader_charge_e": 0.3, "largest_move_of_a_film_atom_Å": 0.22, "it_and_its_neighbours_Å": "Ga 0.00 0.00 -4.32; Si -1.43 1.43 -2.87; Si -2.32 -0.02 -5.22; Si 0.88 2.34 -4.37; Si 0.03 -0.86 -1.95; Co 2.08 -0.87 -3.10; Si 0.93 -2.39 -4.36; Si 2.39 -0.02 -5.26; Co -1.23 -2.08 -5.21; Si 0.02 -0.91 -6.74; Co 0.89 1.25 -6.45; Co 0.85 1.33 -2.18; Co -2.19 -0.84 -3.03; Co -1.29 2.18 -5.20"}}], "doubts": ["Some of these results are doubtful; see the notes after them."], "notes_on_the_results": {"doubts": ["The clean slab may be a magnet, as its test with spin gave no usable energy.", "The state at 3.0 Å isn't the lowest that was found. A structure with one of the film's atoms moved by over 1.5 Å lies 0.32 eV lower, in rev-vdW-DF2 on the structures' mesh, and such structures weren't sought for themselves."]}, "run_times": ["rev-vdW-DF2 single points on a crystal at several volumes in VASP, 2 runs (2 to 8 atoms): 432 to 525 s each on 16 vCPUs (AMD EPYC).", "RPBE single points on a crystal at several volumes in VASP, 2 runs (2 to 8 atoms): 76 to 93 s each on 16 vCPUs (AMD EPYC).", "BEEF-vdW single points on a crystal at several volumes in VASP, 2 runs (2 to 8 atoms): 399 to 598 s each on 16 vCPUs (AMD EPYC).", "r²SCAN+rVV10 single points on a crystal at several volumes in VASP, 2 runs (2 to 8 atoms): 214 to 354 s each on 16 vCPUs (AMD EPYC).", "a search with the learned potential PET-MAD, 5 runs (80 atoms): 66 to 114 s each on 16 vCPUs (AMD EPYC).", "rev-vdW-DF2 relaxation of a slab in VASP, with the learned potential PET-MAD choosing the steps, 7 runs (80 atoms): 954 to 3,746 s each on 16 vCPUs (AMD EPYC, Intel Xeon).", "rev-vdW-DF2 single point on a slab in VASP, with Bader's charges by critic2, 5 runs (80 atoms): 737 to 1,243 s each on 16 vCPUs (AMD EPYC, Intel Xeon).", "RPBE, BEEF-vdW and r²SCAN+rVV10 single points on a slab in VASP, 5 runs (80 atoms): 2,837 to 4,816 s each on 16 vCPUs (AMD EPYC, Intel Xeon).", "rev-vdW-DF2 test for spin in VASP, 5 runs (80 atoms): 2,551 to 13,705 s each on 16 vCPUs (AMD EPYC, Intel Xeon).", "rev-vdW-DF2 relaxation of a molecule, and its single points in four functionals, in VASP, 2 runs (2 to 4 atoms): 132 to 321 s each on 16 vCPUs (AMD EPYC)."]}